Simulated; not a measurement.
{"formula": "In2O3", "space_group": "Ia-3", "property": "relaxed structure and ground state", "method": {"name": "optB88-vdW", "program": "VASP 6.6.1", "in_general": "The crystal is relaxed with density functional theory in VASP, a plane-wave PAW code, using optB88-vdW, a nonlocal van der Waals functional, with spin. DFT starts from a learned potential's guess (PET-MAD or PET-OMat) where that lies near the starting structure, and from the starting structure too where the guess goes far. A few collinear magnetic orders are tried wherever a moment survives, and the relaxation keeps the starting symmetry unless such an order lowers it. All this is at 0 K, for perfectly ordered crystals, without zero-point energy, spin–orbit coupling or a Hubbard U. VASP gives the energies, forces and stresses, and our own optimiser moves the atoms and the cell, with the stress corrected for the finite cutoff."}, "structure": {"cell": {"a": 10.248}, "sites": [["In", "8a", 0, 0, 0], ["In", "24d", 0.2833, 0, 0.25], ["O", "48e", 0.0955, 0.1401, 0.632]], "relaxed_in": "optB88-vdW", "starting_structure": "a measured one from the Crystallography Open Database", "before_relaxation": {"space_group": "Ia-3", "cell": {"a": 10.117}, "sites": [["In", "8a", 0, 0, 0], ["In", "24d", 0.2837, 0, 0.25], ["O", "48e", 0.0942, 0.1412, 0.6296]]}}, "values": {"volume_Å3_per_atom": 13.45, "density_g_per_cm3": 6.85, "formation_energy_eV_per_atom": -1.768, "band_gap_eV": 0.99, "least_direct_gap_eV": 0.99, "magnetic_order": "none"}, "measured": ["Measured at an unlisted temperature: a = 10.117 Å (Marezio, Acta Crystallographica, 1966; COD 2310009). The relaxed volume is 3.9% larger. In the measured cell, the relaxed fractional coordinates put every atom within 0.03 Å of its measured place."], "notes_on_the_results": {"notes": ["Relaxed In₂O₃: space group Ia-3, 40 atoms in the primitive cell, 13.45 Å³ per atom, 6.85 g/cm³", "Neighbours: In1 has 6 O at 2.20 Å [InO₆ octahedron, angles 81 to 99°]. In2 has 6 O (2 at 2.15, 2 at 2.23 and 2 at 2.25 Å). O has 4 In at 2.15 to 2.25 Å. The shortest In–In distance is 3.39 Å.", "Formation energy: −1.768 eV per atom, from tetragonal In (space group I4/mmm) and O₂ molecules.", "Magnetism: no moments survive from a start with parallel spins.", "Band gap (optB88-vdW): 0.99 eV, direct, at Γ."]}, "run_times": {"this_calculation": ["The learned potential PET-MAD, first guess at the structure, which DFT may not use (40 atoms): 16 s on 4 vCPUs (Intel Xeon).", "VASP, optB88-vdW single point, 2 runs (40 atoms): 3.1 min (2×2×2 k-mesh, spin-polarised, light settings) and 4.5 min (32 k-points) on 32 vCPUs (Intel Xeon).", "The learned potential PET-OMat, finite-difference Hessian to precondition DFT's relaxation (40 atoms): 8 s on 4 vCPUs (AMD EPYC).", "VASP, optB88-vdW relaxation (40 atoms, 3×3×3 k-mesh, 3 steps): 6.0 min on 32 vCPUs (Intel Xeon).", "VASP, optB88-vdW single point with band energies (40 atoms, 32 k-points, bands at 23 k-points): 11 min on 32 vCPUs (Intel Xeon).", "Together these used 13 vCPU-hours."]}}